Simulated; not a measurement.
{"formula": "SeS2", "space_group": "C2", "property": "Bader charges", "method": {"name": "r²SCAN+rVV10, with Bader's analysis of the density", "program": "our DFT code", "known_error": "In our tests on over 100 crystals, our DFT code's and VASP's mean charges of an element differed by 0.01 e in the median, and by about 0.3 e at most, in perchlorates, where our DFT code's match a calculation with all the electrons."}, "notes": ["A Bader charge is not an oxidation state: in a salt it's usually smaller, and in an alloy it also counts how the atoms share the space.", "Our own script averages the atoms' charges, and gives any maximum of the density on a bond between two like atoms of a non-metal or metalloid to those atoms.", "The remaining notes are on the crystal's structure and ground state.", "The gap in r²SCAN+rVV10 is typically 20 to 30% too narrow, by our tests."], "structure": {"cell": {"a": 7.698, "b": 4.287, "c": 4.612, "beta": 90.78}, "sites": [["Se", "2a", 0, 0, 0], ["S", "4c", 0.0955, 0.3271, 0.3458]], "relaxed_in": "r²SCAN+rVV10", "starting_structure": "a calculated one from the Alexandria database"}, "values": {"mean_charges_e": {"Se": 0.24, "S": -0.12}, "mean_basin_volumes_Å3": {"Se": 27.2, "S": 24.4}}, "ground_state": {"method": "r²SCAN+rVV10", "program": "our DFT code", "energy_above_hull_meV_per_atom": 49, "magnetic_order": "none"}, "run_times": {"this_property": ["Our DFT code, r²SCAN+rVV10 single point with Bader charges (3 atoms, 480 k-points): 10 s on 4 vCPUs (AMD EPYC)."]}}